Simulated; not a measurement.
{"formula": "CaAl4O7", "space_group": "C2/c", "property": "relaxed structure and ground state", "method": {"name": "vdW-DF3-opt2", "program": "VASP 6.6.1", "in_general": "The crystal is relaxed with density functional theory in VASP, a plane-wave PAW code, using vdW-DF3-opt2, a nonlocal van der Waals functional, with spin. DFT starts from a learned potential's guess (PET-MAD or PET-OMat) where that lies near the starting structure, and from the starting structure too where the guess goes far. A few collinear magnetic orders are tried wherever a moment survives, and the relaxation keeps the starting symmetry unless such an order lowers it. All this is at 0 K, for perfectly ordered crystals, without zero-point energy, spin–orbit coupling or a Hubbard U. VASP gives the energies, forces and stresses, and our own optimiser moves the atoms and the cell, with the stress corrected for the finite cutoff."}, "values": {"volume_Å3_per_atom": 12.52, "density_g_per_cm3": 2.87, "formation_energy_eV_per_atom": -3.248, "band_gap_eV": 4.03, "least_direct_gap_eV": 4.03, "magnetic_order": "none"}, "structure": {"cell": {"a": 12.859, "b": 8.908, "c": 5.463, "beta": 106.14}, "sites": [["Ca", "4e", 0, 0.1972, 0.25], ["Al", "8f", 0.1206, 0.4399, 0.7425], ["Al", "8f", 0.1623, 0.0859, 0.8065], ["O", "4e", 0, 0.4674, 0.25], ["O", "8f", 0.115, 0.0565, 0.0757], ["O", "8f", 0.1177, 0.2538, 0.6463], ["O", "8f", 0.1931, 0.4427, 0.0789]], "relaxed_in": "vdW-DF3-opt2", "starting_structure": "a measured one from the Crystallography Open Database", "before_relaxation": {"space_group": "C2/c", "cell": {"a": 12.886, "b": 8.883, "c": 5.442, "beta": 106.9}, "sites": [["Ca", "4e", 0, 0.1894, 0.25], ["Al", "8f", 0.1212, 0.4414, 0.7419], ["Al", "8f", 0.163, 0.0854, 0.8076], ["O", "4e", 0, 0.4714, 0.25], ["O", "8f", 0.1155, 0.0514, 0.0653], ["O", "8f", 0.1183, 0.2535, 0.6483], ["O", "8f", 0.1952, 0.443, 0.0829]]}}, "measured": ["Measured at 295 K: a = 12.886 Å, b = 8.883 Å, c = 5.442 Å and β = 106.90° (Personal communication to COD, 2012; COD 3500014). The relaxed volume is 0.8% larger. In the measured cell, the relaxed fractional coordinates put every atom within 0.08 Å of its measured place."], "notes_on_the_results": {"notes": ["Relaxed CaAl₄O₇: space group C2/c, 24 atoms in the primitive cell, 12.52 Å³ per atom, 2.87 g/cm³", "Neighbours: Ca has 5 O (4 at 2.33 and 1 at 2.41 Å) [distorted CaO₅ trigonal bipyramid; 2 more O at 3.00 Å]. Al1 and Al2 have 4 O at 1.74 to 1.82 Å [AlO₄ tetrahedron, angles 100 to 121°]. O1, O2 and O3 have 2 Al at 1.74 to 1.77 Å (124 to 134° apart) and 1 Ca at 2.33 to 2.41 Å. O4 has 3 Al (1 at 1.80, 1 at 1.81 and 1 at 1.82 Å). The shortest Al–Al distance is 2.93 Å and Ca–Al 3.23 Å.", "Formation energy: −3.248 eV per atom, from fcc Ca (space group Fm-3m), fcc Al (space group Fm-3m) and O₂ molecules.", "Magnetism: no moments survive from a start with parallel spins.", "Band gap (vdW-DF3-opt2): 4.03 eV, direct, at Γ."]}, "run_times": {"this_calculation": ["VASP, vdW-DF3-opt2 single point, 2 runs (24 atoms): 60 s (24 k-points, spin-polarised, light settings) and 85 s (75 k-points) on 32 vCPUs (AMD EPYC).", "The learned potential PET-OMat, finite-difference Hessian to precondition DFT's relaxation (24 atoms): 20 s on 4 vCPUs (Intel Xeon).", "VASP, vdW-DF3-opt2 relaxation (24 atoms, 24 k-points, 4 steps): 2.5 min on 32 vCPUs (AMD EPYC).", "VASP, vdW-DF3-opt2 single point with band energies (24 atoms, 36 k-points, bands at 83 k-points): 3.0 min on 32 vCPUs (Intel Xeon).", "Together these used 4.2 vCPU-hours."]}}